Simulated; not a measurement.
{"formula": "MnCo2AuN", "space_group": "P4/mmm", "property": "magnetic ground state among collinear orders", "method": {"name": "r²SCAN", "program": "dft", "known_error": "On metals of V to Ni other than oxides and halides in our tests, it told rightly whether a magnet has a net moment or is an antiferromagnet in 82 of 96, made strong magnets' net moments 14% too large on average, and gave moments to 13 of 22 that have no magnetic order. Its competing phases and elements may have used any of our builds. Put on one zero, their energies agreed within 0.13 meV per atom in nine of ten, but about one magnetic run in fifty ended in another state."}, "notes": ["The moments are spins alone, and a site's is that within a sphere whose radius is about 0.4 of its atom's shortest bond.", "The values with spin–orbit coupling rest on a further run, with no atom moved and the spins started along c. All the others leave it out.", "Moments that are too large can reverse the polarisation's sign, as they do in iron.", "In our tests r²SCAN made most magnetic metals' net moments too large, a few by over half. A weak moment can be several times too large, and even a large one may not be real.", "r²SCAN puts the magnetic metals Cr, Fe and Co too low in energy beside many of their compounds, so this crystal's energy above the hull may be too high."], "caution": "Some of these results are doubtful; see the notes after them.", "structure": {"cell": {"a": 3.838, "c": 3.963}, "sites": [["Mn", "1a", 0, 0, 0], ["Co", "2e", 0, 0.5, 0.5], ["Au", "1c", 0.5, 0.5, 0], ["N", "1b", 0, 0, 0.5]], "relaxed_in": "r²SCAN", "starting_structure": "a calculated one from the Alexandria database"}, "values": {"magnetic_order": "ferromagnetic", "kind_of_order_is_decided_in_this_method": true, "net_moment_μB_per_formula_unit": 6.88, "magnetisation_T": 1.37, "site_moments_μB": {"Mn": 3.2, "Co": 1.61, "Au": 0.1}, "spin_polarisation_at_fermi_level_percent": -56, "with_spin_orbit": {"sizes_of_spin_moments_μB": {"Mn": 3.2, "Co": 1.62}, "net_spin_moment_μB_per_formula_unit": 6.91}, "without_it_on_the_same_k_points": {"sizes_of_spin_moments_μB": {"Mn": 3.2, "Co": 1.62}, "net_spin_moment_μB_per_formula_unit": 6.92}, "list_of_orders": [{"order": "parallel spins", "energy_meV_per_magnetic_atom": 0}, {"order": "spins opposed in half of the Co–Co pairs at 2.71 Å, 1/4 of the Co–Mn pairs at 2.76 Å, half of the bridged Co–Co pairs at 3.84 Å and none of the Mn–Mn pairs at 3.97 Å", "energy_meV_per_magnetic_atom": 61}, {"order": "spins opposed in 1/4 of the Co–Co pairs at 2.71 Å, 1/4 of the Co–Mn pairs at 2.76 Å, half of the bridged Co–Co pairs at 3.84 Å and half of the Mn–Mn pairs at 3.97 Å", "energy_meV_per_magnetic_atom": 64}, {"order": "spins opposed in half of the Co–Co pairs at 2.71 Å, half of the Co–Mn pairs at 2.76 Å, all of the bridged Co–Co pairs at 3.84 Å and all of the Mn–Mn pairs at 3.97 Å", "energy_meV_per_magnetic_atom": 130}, {"order": "Co opposed to Mn (spins opposed in none of the Co–Co pairs at 2.71 Å, all of the Co–Mn pairs at 2.76 Å, none of the bridged Co–Co pairs at 3.84 Å and none of the Mn–Mn pairs at 3.97 Å)", "energy_meV_per_magnetic_atom": 135}]}, "ground_state": {"method": "r²SCAN", "program": "dft", "energy_above_hull_meV_per_atom": 43}, "notes_on_the_results": {"notes": ["By their coarse meshes of k-points, the list's energies can be several meV off.", "The polarisation is averaged over about 0.1 eV, and is negative since it favours the minority spin.", "The pairs that N bridges at over 140° are Co–N–Co at 3.84 Å (180°); and Mn–N–Mn at 3.96 Å (180°).", "This is the lowest state found from ten collinear starts. The list's distances and energies, per Mn or Co atom, are from rougher runs with fewer k-points, on the structure relaxed from parallel spins. With the two compared states relaxed and with the full k-points, the best other state lies 42 meV per Mn or Co atom higher. The list leaves out further states, from +99 up."]}}